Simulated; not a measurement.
{"molecule": "GaCl2(SMe)", "what": "The cross section and rate for the ionisation of dichloro(methanethiolato)gallium by electrons, with its polarisability, in the gas", "formula": "CH3Cl2GaS", "ligands": {"SMe": "methanethiolato"}, "about": "Each species is calculated as one molecule in vacuum, in its lowest form found. Molecules are chosen to fill series, and some have never been made.", "series": ["The ions of MCl2(SMe), in the gas", "The ions of Ga(SMe)X2, in the gas", "The ions of GaCl2X, in the gas", "The ions of GaCl₃₋ₙ(SMe)ₙ, in the gas"], "method": {"structure": "The lowest form found of the neutral, a singlet, from starts that the learned potential OrbMol-v2 proposed. It was relaxed in ωB97X-D3(BJ), in PySCF.", "cross_section": "The binary-encounter-Bethe (BEB) model of Kim and Rudd (Phys. Rev. A 50, 3954), a formula with no fitted constant, on the binding and kinetic energies of Hartree–Fock orbitals from PySCF 2.15.1. Those are in def2-TZVP. The level with the largest share (96%) of the orbital that ωB97X-D3(BJ)'s ion lacks is moved to ωB97M-V's vertical ionisation energy, as is any that lies above that, and the others keep Hartree–Fock's energies, which are often too deep. The rates depend strongly on those levels, so they're rougher than the peak. It's the total over all the ions that a collision gives, but leaves out excitation followed by autoionisation. Orbitals of like energies are listed together. Atoms beyond Ne have that basis uncontracted, and SBKJC core potentials, after Huo and Kim (Chem. Phys. Lett. 319, 576). Ionisation from those cores is left out.", "on_G₀W₀'s_levels": "The same sum, on ωB97X-D3(BJ)'s orbitals in that basis, with their binding energies from PySCF's G₀W₀ (density-fitted, by analytic continuation), and with no level moved. Each estimates a band of the photoelectron spectrum, without spin–orbit coupling, though beyond about 20 eV a real band often breaks up into satellites. Levels that DFT puts deeper than 40 eV only keep DFT's energies, and are marked so. A level's make-up is Löwdin's, in the free atoms' orbitals.", "dipole_and_polarisability": "ωB97M-V without its VV10 term, in PySCF, with all electrons in x2c-TZVPPall and diffuse functions. The polarisability is the electronic part alone, from the dipole in small static fields."}, "checks_against_measurements": ["On 13 measured peak cross sections of main-group molecules (etchants, CO2 and halides of Si, Ga, Ge and Sn), BEB on Hartree–Fock's levels is off by a mean of 1.54 Å² (20.6%), and it misses the limits that were set beforehand (20% in values, 50% in their differences, and 85% of those with the right sign). Its mean signed error is -9.8%, and its largest is 3.71 Å². Its differences between related molecules are 38% off, and 10 of the 11 that are clearly not zero have the right sign. On those 13, BEB on G₀W₀'s levels is off by 22.7%, and misses the limits too. On 7 more (alcohols, oxides of nitrogen and C2H2), which are too few to judge, the two are off by 12.5% and 20.6%, or 16.1% and 19.5% with a rough value for SiMe4.", "The rates, and the cross sections away from the peak, aren't checked.", "On 240 measured photoelectron bands up to 20 eV, of 50 small closed-shell molecules with no metal (matched in order), G₀W₀ is off by a mean of 0.24 eV (1.6%) and at most 1.0 eV, which passes the limit of 3% that was set beforehand. On 58 measured first bands of closed shells, many with heavy atoms, G₀W₀ is off by a mean of 0.15 eV (1.3%) and at most 0.5 eV, which passes the limit of 3% that was set beforehand. Radicals' aren't checked.", "On 16 measured polarisabilities (of hydrides, halides, three metallocenes and OsO4), ωB97M-V is off by a mean of 0.31 Å³ (3.6%), which passes the limit of 6% that was set beforehand, as do its trends. It had no case like this one, so this counts as unchecked."], "vertical_ionisation_energy_eV": {"ωB97M-V": 9.81, "PBE0-D3(BJ)": 9.69, "r²SCAN-D4": 9.62, "B2GP-PLYP-D3(BJ)": 9.78, "CCSD(T)": 9.89}, "Hartree–Fock_orbitals_[binding_eV,kinetic_eV,electrons]": [[10.4, 21.1, 2, "moved to the ionisation energy"], [11.6, 26.6, 2], [12.6, 24.9, 4], [13.1, 25.3, 2], [13.3, 22.0, 2], [13.8, 27.3, 2], [14.4, 24.3, 2], [16.1, 24.9, 2], [16.6, 25.3, 2], [17.2, 22.9, 2], [23.6, 25.9, 2], [28.5, 27.8, 2], [29.1, 31.9, 2], [29.7, 27.8, 2], [34.0, 344.2, 10], [125.1, 166.7, 6], [181.0, 88.5, 2], [306.8, 436.0, 2]], "BEB_cross_section_Å²": {"10 eV": 0.032, "12 eV": 0.424, "15 eV": 2.03, "20 eV": 5.57, "30 eV": 10.3, "50 eV": 14.1, "70 eV": 14.8, "100 eV": 14.2, "200 eV": 11.2, "500 eV": 6.63, "1000 eV": 4.07}, "its_peak": {"eV": 71, "Å²": 14.8}, "BEB_rate_coefficient_for_Maxwellian_electrons_m³_per_s": {"kT = 2 eV": {"value": 3.1e-16, "with_the_methods'_highest_and_lowest_ionisation_energies": [3e-16, 3.3e-16]}, "kT = 3 eV": {"value": 2.8e-15, "with_the_methods'_highest_and_lowest_ionisation_energies": [2.7e-15, 2.9e-15]}, "kT = 5 eV": {"value": 1.9e-14, "with_the_methods'_highest_and_lowest_ionisation_energies": [1.9e-14, 2e-14]}, "kT = 10 eV": {"value": 1e-13, "with_the_methods'_highest_and_lowest_ionisation_energies": [1e-13, 1e-13]}}, "on_G₀W₀'s_levels": {"G₀W₀_levels_[binding_eV,kinetic_eV,electrons,make-up]": [[10.0, 22.3, 2, "83% S 3p"], [11.1, 29.2, 2, "52% S 3p, 35% Cl 3p"], [11.9, 25.9, 4, "98% Cl 3p"], [12.4, 25.3, 2, "66% Cl 3p"], [12.5, 22.2, 2, "85% Cl 3p"], [13.0, 29.8, 2, "66% Cl 3p"], [13.7, 24.8, 2, "35% Cl 3p, 27% S 3p"], [15.4, 25.6, 4, "48% C 2p, 26% H 1s"], [16.0, 23.1, 2, "27% Cl 3p, 20% C 2p"], [20.9, 30.3, 2, "34% S 3s, 20% H 1s"], [24.6, 59.4, 2, "24% C 2s, 22% S 3s"], [24.7, 83.6, 2, "58% Cl 3s"], [25.3, 97.9, 2, "56% Cl 3s, 22% Ga 3d"], [27.7, 269.1, 4, "77% Ga 3d"], [27.7, 343.9, 6, "97% Ga 3d"], [106.9, 165.6, 6, "100% Ga 3p", "DFT's"], [157.8, 87.9, 2, "100% Ga 3s", "DFT's"], [280.8, 435.5, 2, "99% C 1s", "DFT's"]], "BEB_cross_section_Å²": {"12 eV": 0.438, "15 eV": 2.52, "20 eV": 6.45, "30 eV": 11.6, "50 eV": 15.4, "70 eV": 16.0, "100 eV": 15.4, "200 eV": 12.2, "500 eV": 7.24, "1000 eV": 4.46}, "its_peak": {"eV": 70, "Å²": 16.0}, "BEB_rate_coefficient_for_Maxwellian_electrons_m³_per_s": {"kT = 2 eV": 3.6e-16, "kT = 3 eV": 3.3e-15, "kT = 5 eV": 2.2e-14, "kT = 10 eV": 1.2e-13}, "agreement": "Its first level, at 10.00 eV, is 2% above ωB97M-V's vertical ionisation energy. Its peak is 9% above that on Hartree–Fock's levels, and its rate at kT = 3 eV is 18% above theirs."}, "in_ωB97M-V": {"dipole_moment_D": 2.4, "mean_polarisability_Å³": 13.4}, "atoms_in_ωB97X-D3(BJ)_Å": "Ga 0.000 0.000 0.000; Cl -1.611 -1.294 -0.466; Cl -0.413 2.084 0.114; C 2.880 0.826 0.639; S 1.996 -0.740 0.341; H 2.481 1.344 1.508; H 2.829 1.476 -0.232; H 3.919 0.557 0.826", "run_times": ["ωB97X-D3(BJ) relaxations of a neutral species, with its vibrations, and its single points in four functionals and with spin–orbit coupling, and its ions at that structure, its Hartree–Fock orbitals and its dipole in small fields, in PySCF (8 atoms): 947 s on 4 vCPUs (AMD EPYC).", "ωB97X-D3(BJ) single points of a neutral and its cation, with the neutral's Hartree–Fock orbitals and G0W0 levels, in PySCF (8 atoms): 92 s on 4 vCPUs (AMD EPYC)."]}